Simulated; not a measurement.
{"formula": "C10H14CdN8O2", "space_group": "P-1", "property": "relaxed structure and formation energy", "method": {"name": "r²SCAN+rVV10", "program": "dft", "known_error": "On molecular and organic crystals with hydrogen in our tests, none with a Hubbard U, it put 14 formation energies 0.1 eV per atom below their measured enthalpies, and made volumes 5% too small, on average. Its competing phases and elements may have used one too. Put on one zero, their energies agreed within 0.13 meV per atom in nine of ten, but about one magnetic run in fifty ended in another state."}, "notes": ["The hull is built from a list of measured and predicted phases of these elements, in the same method. Most of those were relaxed by a learned potential and then loosely by DFT, which in a few left the potential's cell as it was.", "The formation energy leaves out zero-point energy, which matters with so much hydrogen.", "An organic compound can lie far above the hull and still keep, since its bonds change only over high barriers.", "The groups are judged by their atoms' distances, and leave out bonds to metals.", "A label such as C1 counts that element's sites, in the structure's order.", "The formation energy is relative to hcp Cd, graphite, O₂ molecules, N₂ molecules and H₂ molecules.", "Our list of phases has no other structure of this formula, so none was compared.", "The gap in r²SCAN+rVV10 is typically 20 to 30% too narrow, by our tests."], "values": {"formation_energy_eV_per_atom": -0.14, "energy_above_hull_meV_per_atom": 215, "cohesive_energy_eV_per_atom": 4.57, "band_gap_eV": 4.99, "gap_is_direct": false, "least_direct_gap_eV": 5.09, "density_g_per_cm3": 1.85, "volume_Å3_per_atom": 10.01, "magnetic_order": "none", "covalent_groups_of_non_metals_per_formula_unit": {"C3H7NO": 2, "C2N3": 2}, "dimensions_of_bonding": 1, "is_polar": false, "nearest_neighbours_Å": {"C–H": 1.09, "C–N": 1.17, "C–O": 1.25, "Cd–N": 2.29}, "neighbours": {"Cd": "4 N (2 at 2.29 and 2 at 2.32 Å) and 2 O at 2.31 Å [CdN₄O₂ octahedron]", "C1 and C5": "3 H at 1.09 Å and 1 N at 1.45 Å", "C2 and C3": "2 N at 1.17 to 1.29 Å (173 to 174° apart)", "C4": "1 H at 1.10 Å, 1 O at 1.25 Å and 1 N at 1.33 Å (O–C–N 124°)", "O": "1 C at 1.25 Å and 1 Cd at 2.31 Å (C–O–Cd 117°)", "N1 and N2": "1 C at 1.17 Å and 1 Cd at 2.29 to 2.32 Å (C–N–Cd 124 to 161°)", "N3": "2 C at 1.29 Å (125° apart)", "N4": "3 C (1 at 1.33 and 2 at 1.45 Å)", "H1, H2, H3, H4, H5, H6 and H7": "1 C at 1.09 to 1.10 Å"}, "lowest_mixture_of_other_formulas": [{"formula": "C3H6N6", "space_group": "P2_1/c", "share_of_atoms": 0.357, "formation_energy_eV_per_atom": -0.23}, {"formula": "NH3", "space_group": "P2_13", "share_of_atoms": 0.229, "formation_energy_eV_per_atom": -0.365, "structure_is_from": "the Materials Project"}, {"formula": "C", "share_of_atoms": 0.2}, {"formula": "NH4CH2O2N", "space_group": "Ibam", "share_of_atoms": 0.157, "formation_energy_eV_per_atom": -0.731, "structure_is_from": "the Materials Project"}, {"formula": "CdO", "space_group": "Fm-3m", "share_of_atoms": 0.057, "formation_energy_eV_per_atom": -1.313, "structure_is_from": "the Materials Project"}], "energy_above_that_mixture_meV_per_atom": 215}, "measured": ["Measured at an unlisted temperature: a = 6.532 Å, b = 7.600 Å, c = 8.605 Å, α = 104.28°, β = 106.90° and γ = 97.05° (Zhang, Acta Crystallographica E, 2009; COD 2224398). The relaxed volume is 9.6% smaller. In the measured cell, the relaxed fractional coordinates put the farthest atom 0.57 Å from its measured place.", "Measured: volume 11.07 Å³/atom (293 K, diffraction)."], "structure": {"cell": {"a": 6.325, "b": 7.507, "c": 8.085, "alpha": 98.9, "beta": 104.1, "gamma": 104.77}, "sites": [["Cd", "1a", 0, 0, 0], ["C", "2i", 0.1452, 0.8107, 0.5404], ["C", "2i", 0.2047, 0.6296, 0.9028], ["C", "2i", 0.2535, 0.3365, 0.8645], ["C", "2i", 0.457, 0.1235, 0.2981], ["C", "2i", 0.4018, 0.6794, 0.4057], ["O", "2i", 0.258, 0.1322, 0.2764], ["N", "2i", 0.1627, 0.762, 0.9663], ["N", "2i", 0.258, 0.1876, 0.8899], ["N", "2i", 0.257, 0.4942, 0.8202], ["N", "2i", 0.3723, 0.7939, 0.5552], ["H", "2i", 0.0233, 0.6718, 0.5231], ["H", "2i", 0.0903, 0.8686, 0.4272], ["H", "2i", 0.1486, 0.9048, 0.6582], ["H", "2i", 0.3003, 0.5313, 0.3834], ["H", "2i", 0.4184, 0.3111, 0.5691], ["H", "2i", 0.3445, 0.7304, 0.2884], ["H", "2i", 0.5047, 0.0433, 0.1953]], "relaxed_in": "r²SCAN+rVV10", "before_relaxation": {"source": "a measured one from the Crystallography Open Database", "space_group": "P-1", "cell": {"a": 6.532, "b": 7.6, "c": 8.605, "alpha": 104.28, "beta": 106.9, "gamma": 97.05}, "sites": [["Cd", "1a", 0, 0, 0], ["C", "2i", 0.1723, 0.802, 0.5342], ["C", "2i", 0.2261, 0.6317, 0.9046], ["C", "2i", 0.231, 0.3295, 0.8786], ["C", "2i", 0.4476, 0.1352, 0.2975], ["C", "2i", 0.4476, 0.6938, 0.407], ["O", "2i", 0.2512, 0.1362, 0.2708], ["N", "2i", 0.1991, 0.7758, 0.956], ["N", "2i", 0.2021, 0.189, 0.9013], ["N", "2i", 0.2699, 0.4782, 0.8347], ["N", "2i", 0.3988, 0.7891, 0.5553], ["H", "2i", 0.0823, 0.6795, 0.4941], ["H", "2i", 0.1234, 0.8678, 0.453], ["H", "2i", 0.1619, 0.8673, 0.6414], ["H", "2i", 0.3677, 0.5674, 0.3643], ["H", "2i", 0.3984, 0.3039, 0.5624], ["H", "2i", 0.4057, 0.7546, 0.3208], ["H", "2i", 0.4885, 0.0765, 0.2063]]}}, "notes_on_the_results": {"notes": ["DFT reaches this structure both by itself and after a learned potential has taken the relaxation's first steps. No distortion of lower symmetry was looked for, except any that an order of spins or orbitals brings, so the crystal may be unstable against one.", "Its volume ends 10% smaller and its cell's c ends 6% shorter than in the measured structure from which it began. The calculation leaves out thermal and zero-point expansion.", "The strongest bonds, judged by their lengths, form chains, and the shortest contact between those is N–H at 2.43 Å. Between atoms other than H it is C–N at 3.22 Å.", "No moments survive from a start with parallel spins.", "The band gap is indirect, from Γ to a point near k = (0.43, 0.17, −0.4). The least direct gap lies at a point near k = (−0.45, 0.2, 0.45). Here k is in the reciprocal axes of the conventional cell."]}, "run_times": {"relaxation_and_ground_state": ["The learned potential PET-MAD, first guess at the structure, which DFT may not use (35 atoms): 14 s on 4 vCPUs (Intel Xeon).", "r²SCAN+rVV10 single point, 2 runs (35 atoms, 36 k-points, spin-polarised): 14 s each on 16 vCPUs (AMD EPYC).", "r²SCAN+rVV10 relaxation, 5 runs (35 atoms): from 9 s (36 k-points, 2 steps) to 35 s (36 k-points, 18 steps) on 16 vCPUs (AMD EPYC), summing to 1.8 min.", "r²SCAN+rVV10 single point with band energies, 2 runs (35 atoms, 36 k-points): 12 s (bands at 37 k-points) and 22 s (bands at 145 k-points) on 16 vCPUs (AMD EPYC).", "Together these used 46 vCPU-minutes."]}}